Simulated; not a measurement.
{"material": "amorphous Si₅₆Al₂₅Y₁₉ oxynitride with 24% N", "family": "silicate, aluminate and oxynitride glasses", "design": {"Al": 25, "Mg": 0, "Sr": 0, "La": 0, "Y": 19, "Sc": 0, "Ta": 0, "Ti": 0, "nitrogen": 24}, "nominal_atomic_percent": {"Si": 21.63, "Al": 9.65, "Y": 7.34, "O": 46.65, "N": 14.73}, "method": "A learned potential (a NEP fitted to r²SCAN) cooled 16 melts of about 400 atoms from 3870 K at 7 K/ps in LAMMPS. Anions were kept from pairing in the melts, and any percentage of N in the name is of the anions. The densities and neighbours are the potential's, at 300 K, over the 16 that stayed amorphous. The mean coordination counts the anions around a cation, which lie within 2.4 Å of Al, 2.1 Å of Si and 3 Å of Y, or 0.1 Å more for nitrogen. The neighbours are counted in the same way. The rest are means over small cells, which the potential quenched faster. r²SCAN in the DFT code relaxed the atoms without spin, in a cell whose volume the potential had set, and HSE06 was run on the result. A gap lies between a cell's highest filled and lowest empty levels at Γ, so tail and defect states count. The formation energy is from the elements' crystals and O₂ and N₂ molecules, with no correction. The quench is many orders of magnitude faster than any real melt's, and the glass has no hydrogen or pores, so a deposited film may be denser or lighter. This composition may crystallise, unmix or lose nitrogen when it is really melted.", "check_against_measurements": {"summary": "This method's density was compared with 56 measurements on bulk silicate, aluminate and oxynitride glasses, of which 23 were new after the potential's last refit. It was 4% low on average and 11% low at worst, in the only glass with Ta, and a change between two glasses was off by 3.7% (root mean square). Only one glass had Ti, and every one with nitrogen also had Mg, Sr, Sc, Y or La. The number density is the same quantity over the known mean mass, so it has the same errors. No deposited film was compared, and nor was any gap, formation energy or coordination number.", "properties": {"density": {"bar": "met", "least_change_taken_as_resolved": "8%"}, "number density": {"bar": "met", "least_change_taken_as_resolved": "8%"}}}, "density_g_per_cm3": {"mean": 3.214, "standard_error": 0.009}, "atoms_per_nm3": {"mean": 78.259, "standard_error": 0.194}, "mean_coordination": {"mean": 4.548, "standard_error": 0.008}, "formation_energy_ev_per_atom": {"mean": -2.64, "standard_error": 0.006}, "r2scan_gap_ev": {"mean": 3.804, "standard_error": 0.094}, "hse06_gap_ev": {"mean": 4.731, "standard_error": 0.097}, "each_glass_density_g_per_cm3": [3.211, 3.275, 3.229, 3.252, 3.242, 3.219, 3.173, 3.158, 3.234, 3.234, 3.216, 3.2, 3.251, 3.152, 3.183, 3.203], "neighbours": {"Al": {"O": {"number": 3.22, "distance_angstrom": 1.81}, "N": {"number": 0.989, "distance_angstrom": 1.892}}, "Si": {"O": {"number": 2.592, "distance_angstrom": 1.648}, "N": {"number": 1.411, "distance_angstrom": 1.72}}, "Y": {"O": {"number": 5.362, "distance_angstrom": 2.395}, "N": {"number": 1.236, "distance_angstrom": 2.503}}}, "small_cells": {"asked": 6, "relaxed": 6, "with_hse06": 6, "whose_relaxation_ended_early": 0, "with_crystalline_order": 0}, "run_times": ["a learned potential's quench at 7 K/ps in LAMMPS, 4 melts to a run, 4 runs (399 to 401 atoms): 3,061 to 3,170 s each on 4 vCPUs (Intel Xeon).", "a learned potential's quench of 6 small cells in LAMMPS (80 atoms): 251 s on 4 vCPUs (AMD EPYC).", "r²SCAN relaxation, 6 runs (80 to 83 atoms): 24 to 38 s each on 16 vCPUs (AMD EPYC, Intel Xeon).", "r²SCAN single point, 6 runs (80 to 83 atoms): 5 to 42 s each on 16 vCPUs (AMD EPYC, Intel Xeon).", "HSE06 single point, 6 runs (80 to 83 atoms): 13 to 46 s each on 16 vCPUs (AMD EPYC, Intel Xeon)."]}